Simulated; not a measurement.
{"formula": "Zr2Ni9Sn", "space_group": "P4/mmm", "property": "optical response and colour of a metal", "method": {"name": "r²SCAN", "program": "dft", "known_error": "In our tests on 21 metals, its reflectance near 633 nm missed the measured one by 4 percentage points in the median, but by 19 to 28 in copper, TiN and AuAl₂, and in an earlier test by 38 in VN."}, "notes": ["The spectrum is that of independent particles, without local fields or spin–orbit coupling. The free electrons' damping isn't calculated, but taken as 0.1 eV. The transitions between bands are smeared by 0.1 eV, and their lifetimes, which would smooth peaks and dips, are left out.", "A reflectance is a flat surface's at normal incidence, and the colour is that of its mirror reflection in daylight. They and ε are means over polarisations. The film is free-standing and has that mean ε, and the sunlight is AM1.5G. The sphere is far smaller than the wavelength, and a value for a range is a mean over photon energy.", "The lowest plasmon is taken as the first energy at which ε₁ rises through zero with an ε₂ under 2, or under 5 if that zero is sharp. The strongest peak of energy loss can lie far higher. Over 8 eV ε₁ often grazes zero, so the plasmon can be many eV wide, and another zero could have counted. Its energy hasn't been tested against measurement."], "values": {"unscreened_plasma_energy_of_free_electrons_eV": 1.97, "least_unscreened_plasma_energy_over_polarisations_eV": 1.13, "polarisation_of_plasmon_and_onset": "across c", "lowest_plasmon_eV": 15.43, "interband_onset_eV": null, "reflectance_percent": {"450 nm": 55, "550 nm": 61, "633 nm": 66, "650 nm": 66}, "permittivity_at_633_nm": {"ε1": -6.6, "ε2": 35}, "interband_ε2": {"0.5 eV": 14, "0.75 eV": 41, "1 eV": 51, "1.25 eV": 42, "1.5 eV": 55, "2 eV": 33, "3 eV": 20, "5 eV": 7.1}, "plasmonic_quality_−ε1/ε2_at_633_nm": 0.19, "colour_CIELAB": {"L*": 83, "a*": 3, "b*": 6, "C*": 7}, "sunlight_absorbed_by_an_opaque_piece_percent": 38, "daylight_through_a_10_nm_film_percent": 17, "width_of_hyperbolic_range_eV": 0.0, "absorption_of_a_small_sphere_in_water_um2_per_um3": {"400 to 700 nm": 11, "700 to 1350 nm": 2.4}, "mean_interband_ε2_from_800_to_2500_nm": 43}, "structure": {"cell": {"a": 3.713, "c": 11.072}, "sites": [["Zr", "2g", 0, 0, 0.3321], ["Ni", "1c", 0.5, 0.5, 0], ["Ni", "2e", 0, 0.5, 0.5], ["Ni", "2h", 0.5, 0.5, 0.3314], ["Ni", "4i", 0, 0.5, 0.1657], ["Sn", "1a", 0, 0, 0]], "relaxed_in": "r²SCAN", "starting_structure": "a calculated one from the Alexandria database"}, "ground_state": {"method": "r²SCAN", "program": "dft", "energy_above_hull_meV_per_atom": 23, "magnetic_order": "none"}, "notes_on_the_results": {"notes": ["The free electrons' plasma energy is 1.97 eV (2.3 across c and 1.1 along c). The plasmon is given for light polarised across c, where the crystal conducts best. That polarisation's ε₁ first rises through zero at 0.28 eV, but with an ε₂ of 32 that is too damped to count as a plasmon. The lowest zero that is sharp, or has little loss, is the plasmon at 15.43 eV.", "Up to 8 eV, the mean ε₂ of the transitions between bands has local peaks of 55 at 0.9 eV and 55 at 1.6 eV. For light polarised across c, the ε₂ of the transitions between bands is already over 1 at 0.3 eV, the lowest energy that is looked at, so no onset is given. A clear window, in which it stays under 1 just above the plasmon, is looked for only where the plasmon lies under 5 eV.", "At 633 nm, depending on the polarisation, it reflects 64% across c and 69% along c, a contrast of 4 points by the unrounded values.", "The absorption of a small sphere of it in water has no strong, clear peak between 0.5 and 5 eV, but rises to 75 μm² per μm³ by 5 eV. The sphere's plasmon needs ε₁ near −3.5 and a small ε₂.", "From 1.66 eV to 1.76 eV, ε₁ is negative for one polarisation and positive for another, and that is the widest of several such stretches. But to count as hyperbolic it has to be larger in size than ε₂ in both, and no such range is 0.05 eV wide. Within that stretch it comes nearest at 1.69 eV, where ε is 3.8 + 45i across c and −6.0 + 64i along c."]}, "run_times": {"this_property": ["r²SCAN single point with independent-particle optics (12 atoms, 384 k-points, 192-point k-mesh for the optics, 206 bands, k·p interpolation between the k-points): 7.7 min on 4 vCPUs (Intel Xeon)."]}}